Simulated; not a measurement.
{"formula": "Tb6Al3Si", "space_group": "I4/mcm", "property": "electric field gradients and quadrupole couplings", "method": {"name": "r²SCAN", "program": "our DFT code", "known_error": "In our tests on 74 crystals, none a known magnet or with a U, 83 quadrupole couplings lay typically 10% from the measured ones, but small ones can be far off, and in four salts with nearly degenerate d orbitals Fe's Mössbauer splittings were mostly 1.6 to 3 times too large."}, "notes": ["The gradients are for atoms at rest. Vzz is the tensor's principal value of largest size. A coupling is the size of eQVzz/h, for the isotope's tabulated quadrupole moment Q (Stone, IAEA, INDC(NDS)-0833, 2021). A site's number counts its element's sites in the structure's order.", "The gradients are those of the magnetic state, whose order, uneven filling of the orbitals or slight distortion can give a site a gradient or an asymmetry that the structure's symmetry forbids. Where it makes a site's atoms differ, the largest is given. An NQR line leaves out the hyperfine field of that order, which would split it.", "In our tests on five metals of lanthanides with 4f in the core, each relaxed in both codes, our DFT code's and VASP's gradients at atoms other than the lanthanide and Pt differed by up to a quarter, and small ones and their asymmetries by more.", "Any hyperfine field from the 4f moments of Tb is left out.", "The remaining notes are on the crystal's structure and ground state.", "Tb is calculated as trivalent, with its 4f electrons held in the core, so their moment and levels are left out. Its PAW file is pslibrary's, regenerated with an added f projector that was set by agreement with VASP."], "caution": "Some of these results are doubtful; see the notes after them.", "structure": {"cell": {"a": 11.62, "c": 15.285}, "sites": [["Tb", "8g", 0, 0.5, 0.1493], ["Tb", "8h", 0.1678, 0.6678, 0], ["Tb", "32m", 0.064, 0.1958, 0.1343], ["Al", "8h", 0.3807, 0.8807, 0], ["Al", "16l", 0.1787, 0.6787, 0.2042], ["Si", "4a", 0, 0, 0.25], ["Si", "4c", 0, 0, 0]], "relaxed_in": "r²SCAN", "starting_structure": "a calculated one from the Materials Project"}, "values": {"sites": {"Tb1": {"Vzz_1e21_V_per_m2": null}, "Tb2": {"Vzz_1e21_V_per_m2": null}, "Tb3": {"Vzz_1e21_V_per_m2": null}, "Al1": {"Vzz_1e21_V_per_m2": 1.19, "asymmetry": 0.25, "Vzz_axis": "at right angles to c", "isotope": "27Al", "quadrupole_coupling_size_MHz": 4.23, "highest_NQR_line_MHz": 1.25}, "Al2": {"Vzz_1e21_V_per_m2": 0.47, "asymmetry": 0.15, "Vzz_axis": "at right angles to c", "isotope": "27Al", "quadrupole_coupling_size_MHz": 1.67, "highest_NQR_line_MHz": 0.498}, "Si1": {"Vzz_1e21_V_per_m2": 0.16, "asymmetry": 0.0}, "Si2": {"Vzz_1e21_V_per_m2": -2.51, "asymmetry": 0.0}}}, "ground_state": {"method": "r²SCAN", "program": "our DFT code", "energy_above_hull_meV_per_atom": 33, "magnetic_order_without_4f_moments": "ferromagnetic", "kind_of_order_is_decided_in_this_method": false}, "notes_on_the_results": {"notes": ["In 10²¹ V/m², Vzz comes out as +14.8 (asymmetry 0.81) at Tb1, +11.2 (asymmetry 0.95) at Tb2 and −9.89 (asymmetry 0.70) at Tb3. That isn't given as a value, since the 4f electrons are frozen as a round shell, which leaves out their own gradient.", "By Löwdin's projections, Al1's p orbital along the axis of Vzz holds 0.85 electrons, and the two across it 0.91 each on average; Al2's p orbital along the axis of Vzz holds 0.80 electrons, and the two across it 0.88 each on average. These counts move charge from anions to cations, so they compare only between sites with like neighbours, and to about 0.03 electron. In our tests an imbalance of under 0.2 electron followed the gradient poorly.", "At Si1 and Si2, a coarser mesh of k-points may change the gradient by up to a quarter, or by 0.04 × 10²¹ V/m² where it is small.", "Where the asymmetry is near 1, Vzz's sign and axis say little.", "The remaining notes are on the crystal's structure and ground state.", "The magnetic order is undecided, since a rougher run with opposed spins, which are slight within the atomic spheres, ended near or below parallel spins and wasn't followed up. DFT often gives a metal weak moments, outside its 4f shells, that the real one lacks, so this one's may not be real. In the real crystal, ordered 4f spins can induce such weak moments, and set their order."]}, "run_times": {"this_property": ["Our DFT code, r²SCAN single point with electric field gradients, 2 runs (40 atoms, spin-polarised): 61 s (75 k-points) and 1.9 min (5×5×5 k-mesh) on 16 vCPUs (AMD EPYC).", "Our DFT code, r²SCAN single point (40 atoms, 5×5×5 k-mesh, spin-polarised): 2.2 min on 16 vCPUs (AMD EPYC).", "Together these used 82 vCPU-minutes."]}}